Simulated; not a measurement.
{"formula": "TiPO4", "space_group": "Cmcm", "property": "magnetic ordering temperature, exchange couplings and magnons", "method": {"name": "r²SCAN+U (U = 1.4 eV on Ti) fit to collinear orders' energies, with a classical Monte Carlo", "program": "The DFT code and UppASD 6.0.2", "known_error": "On oxides and fluorides with a U it was mostly too low, and came within a quarter of the measured ordering temperature for 7 of 9 in our first test but only 1 of 11 in a second, where it gave 0.1 to 2 times the measured one, and it was far too high for a ferromagnetic iodide."}, "notes": ["The couplings are from the energies of collinear orders, with the relaxed crystal held. 15 runs were made, in cells of up to 24 atoms. The k-meshes have 36 to 72 points.", "The Curie–Weiss temperature is much rougher than an ordering temperature, and can have the wrong sign where couplings compete.", "A coupling's neighbours are the number of such pairs that an atom of its first site has, on average.", "With the same couplings, quantum spins S would have mean-field and Curie–Weiss temperatures (S + 1)/S times as large as these classical ones.", "With a U the couplings and magnons may still be too strong. Classical spins order too low, which can hide that in the temperature.", "The remaining notes are on the crystal's structure and ground state.", "r²SCAN+U can choose the wrong magnetic order, or give one to a crystal that really has none.", "A U can give moments to a compound with one d electron that really has none, as it does the metal SrVO₃, and VO₂, whose ions really pair."], "caution": "Some of these results are doubtful; see the notes after them.", "structure": {"cell": {"a": 5.305, "b": 7.932, "c": 6.434}, "sites": [["Ti", "4a", 0, 0, 0], ["P", "4c", 0, 0.3496, 0.25], ["O", "8f", 0, 0.2423, 0.0541], ["O", "8g", 0.2411, 0.4617, 0.25]], "relaxed_in": "r²SCAN+U (U = 1.4 eV on Ti)", "starting_structure": "a measured one from the Crystallography Open Database"}, "values": {"neel_temperature_K": null, "mean_field_temperature_K": 105, "curie_weiss_temperature_K": -105, "model_keeps_the_order": true, "magnon_bandwidth_meV": 55, "fastest_magnon_speed_km_per_s": 26, "mean_spins_with_what_they_induce_μB": {"Ti": 1.0}, "chief_couplings": [{"pair": "Ti–Ti", "distance_Å": 3.22, "neighbours": 2, "spins": "opposed", "J_meV": -13.2}, {"pair": "Ti–Ti", "distance_Å": 4.77, "neighbours": 4, "spins": "half opposed", "J_meV": 0.03}, {"pair": "Ti–Ti", "distance_Å": 5.3, "neighbours": 2, "spins": "opposed", "J_meV": -0.38}, {"pair": "Ti–Ti", "distance_Å": 5.75, "neighbours": 8, "spins": "half opposed", "J_meV": -0.01}, {"pair": "Ti–Ti", "distance_Å": 6.2, "neighbours": 4, "spins": "parallel", "J_meV": -0.03}, {"pair": "Ti–Ti", "distance_Å": 6.43, "neighbours": 2, "spins": "parallel", "J_meV": 0.07}]}, "ground_state": {"method": "r²SCAN+U", "program": "dft", "energy_above_hull_meV_per_atom": 0, "magnetic_order": "antiferromagnetic"}, "notes_on_the_results": {"notes": ["They are fitted to E = −Σ J e·e over pairs of unit vectors, so a positive J favours parallel spins. There are 6 couplings, out to 6.4 Å, which take in those of longer bonds. The fit misses the energies by 0.02 meV per spin, where those energies span 27 meV per spin.", "All of one atom's couplings add up to: Ti +27.1 meV. In such a sum each counts as positive where it favours this order. In the model, parallel spins lie 27 meV per spin above this order, with the structure held.", "This order isn't quite stable in the model, but cooling it in UppASD finds nothing that is lower by a thousandth of its energy.", "In a classical Monte Carlo (UppASD) it orders at 14 K, against 105 K in mean field. Its couplings of over a twentieth of the strongest join the spins only into chains. The Monte Carlo's figure then rests on what little holds the order together, and on the shape of the sample that was simulated, so it isn't given as a value. Whether and where the real crystal orders would also depend on quantum fluctuations and on the anisotropy, which is left out.", "The magnons are from linear spin-wave theory without anisotropy. The long waves' speed in the slowest direction couldn't be settled."]}, "run_times": {"this_property": ["r²SCAN+U single point, 12 runs (spin-polarised): from 9 s (12 atoms, 72 k-points) to 35 s (24 atoms, 45 k-points) on 4 vCPUs, summing to 3.5 min.", "r²SCAN+U single point, 3 runs (24 atoms, spin-polarised): from 8 s (48 k-points) to 13 s (45 k-points) on 16 vCPUs (AMD EPYC), summing to 30 s.", "UppASD, classical Heisenberg Monte Carlo temperature scan with the model's ground state and spin waves (4 spins and 44 couplings per cell, supercells of some thousands of spins): 40 s on 16 vCPUs (AMD EPYC).", "Together these used 33 vCPU-minutes."]}}